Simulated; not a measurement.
{"series": "Ions by the loss of I from ReIₙ, in the gas", "what_changes": "the number of I ligands, n", "about": "These values are gathered from the members' own records, and the series may have further members that aren't given here. A pair of members is compared in the methods that have both. The methods disagree on it if two put it in opposite orders, each by more than any stated margin, and it's otherwise too close to tell if one is within that margin. Signs are counted likewise. A percentage is null where the mean size is within the margin. Agreement between methods doesn't show that they're right.", "quantities": [{"quantity": "the threshold at 0 K of dissociative attachment, with the electron on what is lost, in eV", "methods_and_checks": ["A threshold is the least energy that an electron has to bring for the parts at rest, with no barrier or resonance calculated, and a negative one means that the step gives out energy. Single points in PySCF, in a triple-zeta basis with diffuse functions (quadruple zeta for CCSD(T)), on ωB97X-D3(BJ) structures, with a shared spin–orbit shift and, unless the value is vertical, zero-point energy. A member may never have been made. Each ion has the lowest form that any start reached. Other isomers weren't searched for, and may lie lower. Thresholds of attachment aren't checked against measurements."], "members": [{"member": "e⁻ + ReI → Re + I⁻", "note": "The quintet of ReI lies too close to its septet to be sure of its spin.", "ωB97M-V": -1.23, "PBE0-D3(BJ)": -0.66, "r²SCAN-D4": -0.47, "B2GP-PLYP-D3(BJ)": -0.95, "CCSD(T)": -1.05}, {"member": "e⁻ + ReI2 → ReI + I⁻", "note": "The quintet of ReI lies too close to its septet to be sure of its spin.", "ωB97M-V": 0.43, "PBE0-D3(BJ)": 0.51, "r²SCAN-D4": 0.46, "B2GP-PLYP-D3(BJ)": 0.64, "CCSD(T)": 0.34}, {"member": "e⁻ + ReI3 → ReI2 + I⁻", "ωB97M-V": -0.92, "PBE0-D3(BJ)": -0.75, "r²SCAN-D4": -0.69, "B2GP-PLYP-D3(BJ)": -0.54, "CCSD(T)": -0.93}, {"member": "e⁻ + ReI4 → ReI3 + I⁻", "ωB97M-V": -0.98, "PBE0-D3(BJ)": -0.72, "r²SCAN-D4": -0.66, "B2GP-PLYP-D3(BJ)": -0.37, "CCSD(T)": -0.88}, {"member": "e⁻ + ReI5 → ReI4 + I⁻", "ωB97M-V": -1.72, "PBE0-D3(BJ)": -1.42, "r²SCAN-D4": -1.46, "B2GP-PLYP-D3(BJ)": -1.05, "CCSD(T)": -1.6}], "agreement": {"margin": 0.05, "all methods": {"on_each_member's_sign": {"agree": 5, "disagree": 0}, "on_each_pair's_order": {"agree": 7, "disagree": 3}}, "PBE0-D3(BJ) against ωB97M-V": {"on_each_member's_sign": {"agree": 5, "disagree": 0}, "on_each_pair's_order": {"agree": 7, "disagree": 2, "too_close_to_tell": 1}, "mean_difference": 0.276, "mean_absolute_difference_as_percent_of_the_mean_size": 26.1, "mean_absolute_difference_in_changes_between_members_as_percent_of_their_mean_size": 24.1}, "r²SCAN-D4 against ωB97M-V": {"on_each_member's_sign": {"agree": 5, "disagree": 0}, "on_each_pair's_order": {"agree": 7, "disagree": 2, "too_close_to_tell": 1}, "mean_difference": 0.32, "mean_absolute_difference_as_percent_of_the_mean_size": 30.3, "mean_absolute_difference_in_changes_between_members_as_percent_of_their_mean_size": 33.6}, "B2GP-PLYP-D3(BJ) against ωB97M-V": {"on_each_member's_sign": {"agree": 5, "disagree": 0}, "on_each_pair's_order": {"agree": 9, "disagree": 1}, "mean_difference": 0.43, "mean_absolute_difference_as_percent_of_the_mean_size": 40.7, "mean_absolute_difference_in_changes_between_members_as_percent_of_their_mean_size": 27.1}, "CCSD(T) against ωB97M-V": {"on_each_member's_sign": {"agree": 5, "disagree": 0}, "on_each_pair's_order": {"agree": 9, "disagree": 0, "too_close_to_tell": 1}, "mean_difference": 0.06, "mean_absolute_difference_as_percent_of_the_mean_size": 9.5, "mean_absolute_difference_in_changes_between_members_as_percent_of_their_mean_size": 14.5}}}, {"quantity": "the threshold at 0 K of dissociative ionisation, in eV", "methods_and_checks": ["A threshold is the least energy that an electron has to bring for the parts at rest, with no barrier or resonance calculated, and a negative one means that the step gives out energy. Single points in PySCF, in a triple-zeta basis with diffuse functions (quadruple zeta for CCSD(T)), on ωB97X-D3(BJ) structures, with a shared spin–orbit shift and, unless the value is vertical, zero-point energy. A member may never have been made. Each ion has the lowest form that any start reached. Other isomers weren't searched for, and may lie lower. The check that follows covers only the members that are marked as within it. On 16 measured thresholds of dissociative ionisation (of halomethanes, three hydrides and three carbonyls), ωB97M-V is off by a mean of 0.25 eV (2.1%), which passes the limit of 3% that was set beforehand, as do its trends."], "members": [{"member": "e⁻ + ReI → Re⁺ + I + 2 e⁻", "note": "The spin–orbit shift, which is only rough for a transition metal's ions, is 0.23 eV for this value. The quintet of ReI lies too close to its septet to be sure of its spin.", "ωB97M-V": 9.66, "PBE0-D3(BJ)": 9.81, "r²SCAN-D4": 9.89, "B2GP-PLYP-D3(BJ)": 9.8, "CCSD(T)": 9.6}, {"member": "e⁻ + ReI2 → ReI⁺ + I + 2 e⁻", "ωB97M-V": 10.85, "PBE0-D3(BJ)": 10.91, "r²SCAN-D4": 10.92, "B2GP-PLYP-D3(BJ)": 10.92, "CCSD(T)": 10.8}, {"member": "e⁻ + ReI3 → ReI2⁺ + I + 2 e⁻", "ωB97M-V": 10.51, "PBE0-D3(BJ)": 10.55, "r²SCAN-D4": 10.51, "B2GP-PLYP-D3(BJ)": 10.59, "CCSD(T)": 10.43}, {"member": "e⁻ + ReI4 → ReI3⁺ + I + 2 e⁻", "ωB97M-V": 9.79, "PBE0-D3(BJ)": 9.84, "r²SCAN-D4": 9.78, "B2GP-PLYP-D3(BJ)": 9.93, "CCSD(T)": 9.68}, {"member": "e⁻ + ReI5 → ReI4⁺ + I + 2 e⁻", "ωB97M-V": 8.83, "PBE0-D3(BJ)": 8.87, "r²SCAN-D4": 8.65, "B2GP-PLYP-D3(BJ)": 8.87, "CCSD(T)": 8.68}], "agreement": {"margin": 0.05, "all methods": {"on_each_member's_sign": {"agree": 5, "disagree": 0}, "on_each_pair's_order": {"agree": 9, "disagree": 1}}, "PBE0-D3(BJ) against ωB97M-V": {"on_each_member's_sign": {"agree": 5, "disagree": 0}, "on_each_pair's_order": {"agree": 9, "disagree": 0, "too_close_to_tell": 1}, "mean_difference": 0.068, "mean_absolute_difference_as_percent_of_the_mean_size": 0.7, "mean_absolute_difference_in_changes_between_members_as_percent_of_their_mean_size": 4.9}, "r²SCAN-D4 against ωB97M-V": {"on_each_member's_sign": {"agree": 5, "disagree": 0}, "on_each_pair's_order": {"agree": 9, "disagree": 1}, "mean_difference": 0.022, "mean_absolute_difference_as_percent_of_the_mean_size": 1.0, "mean_absolute_difference_in_changes_between_members_as_percent_of_their_mean_size": 18.4}, "B2GP-PLYP-D3(BJ) against ωB97M-V": {"on_each_member's_sign": {"agree": 5, "disagree": 0}, "on_each_pair's_order": {"agree": 10, "disagree": 0}, "mean_difference": 0.094, "mean_absolute_difference_as_percent_of_the_mean_size": 0.9, "mean_absolute_difference_in_changes_between_members_as_percent_of_their_mean_size": 5.5}, "CCSD(T) against ωB97M-V": {"on_each_member's_sign": {"agree": 5, "disagree": 0}, "on_each_pair's_order": {"agree": 10, "disagree": 0}, "mean_difference": -0.09, "mean_absolute_difference_as_percent_of_the_mean_size": 0.9, "mean_absolute_difference_in_changes_between_members_as_percent_of_their_mean_size": 5.1}}}, {"quantity": "the threshold at 0 K of dissociative attachment, with the electron on what remains, in eV", "methods_and_checks": ["A threshold is the least energy that an electron has to bring for the parts at rest, with no barrier or resonance calculated, and a negative one means that the step gives out energy. Single points in PySCF, in a triple-zeta basis with diffuse functions (quadruple zeta for CCSD(T)), on ωB97X-D3(BJ) structures, with a shared spin–orbit shift and, unless the value is vertical, zero-point energy. A member may never have been made. Each ion has the lowest form that any start reached. Other isomers weren't searched for, and may lie lower. Thresholds of attachment aren't checked against measurements."], "members": [{"member": "e⁻ + ReI2 → ReI⁻ + I", "ωB97M-V": 1.24, "PBE0-D3(BJ)": 1.73, "r²SCAN-D4": 1.8, "B2GP-PLYP-D3(BJ)": 1.57, "CCSD(T)": 1.31}, {"member": "e⁻ + ReI3 → ReI2⁻ + I", "ωB97M-V": -0.57, "PBE0-D3(BJ)": 0.05, "r²SCAN-D4": 0.29, "B2GP-PLYP-D3(BJ)": -0.03, "CCSD(T)": -0.35}, {"member": "e⁻ + ReI4 → ReI3⁻ + I", "note": "CCSD(T) is unsure, since its triples move it by 0.67 eV for this value.", "ωB97M-V": -1.11, "PBE0-D3(BJ)": -0.56, "r²SCAN-D4": -0.33, "B2GP-PLYP-D3(BJ)": -0.18, "CCSD(T)": -0.88}, {"member": "e⁻ + ReI5 → ReI4⁻ + I", "note": "ωB97M-V is 0.37 eV from CCSD(T) for this value, so the main value is unsure. CCSD(T) is unsure, since its triples move it by 0.75 eV for this value.", "ωB97M-V": -2.47, "PBE0-D3(BJ)": -1.79, "r²SCAN-D4": -1.59, "B2GP-PLYP-D3(BJ)": -1.25, "CCSD(T)": -2.09}], "agreement": {"margin": 0.05, "all methods": {"on_each_member's_sign": {"agree": 3, "disagree": 1}, "on_each_pair's_order": {"agree": 6, "disagree": 0}}, "PBE0-D3(BJ) against ωB97M-V": {"on_each_member's_sign": {"agree": 3, "disagree": 0, "too_close_to_tell": 1}, "on_each_pair's_order": {"agree": 6, "disagree": 0}, "mean_difference": 0.585, "mean_absolute_difference_as_percent_of_the_mean_size": 43.4, "mean_absolute_difference_in_changes_between_members_as_percent_of_their_mean_size": 5.5}, "r²SCAN-D4 against ωB97M-V": {"on_each_member's_sign": {"agree": 3, "disagree": 1}, "on_each_pair's_order": {"agree": 6, "disagree": 0}, "mean_difference": 0.77, "mean_absolute_difference_as_percent_of_the_mean_size": 57.1, "mean_absolute_difference_in_changes_between_members_as_percent_of_their_mean_size": 8.9}, "B2GP-PLYP-D3(BJ) against ωB97M-V": {"on_each_member's_sign": {"agree": 3, "disagree": 0, "too_close_to_tell": 1}, "on_each_pair's_order": {"agree": 6, "disagree": 0}, "mean_difference": 0.755, "mean_absolute_difference_as_percent_of_the_mean_size": 56.0, "mean_absolute_difference_in_changes_between_members_as_percent_of_their_mean_size": 26.2}, "CCSD(T) against ωB97M-V": {"on_each_member's_sign": {"agree": 4, "disagree": 0}, "on_each_pair's_order": {"agree": 6, "disagree": 0}, "mean_difference": 0.225, "mean_absolute_difference_as_percent_of_the_mean_size": 16.7, "mean_absolute_difference_in_changes_between_members_as_percent_of_their_mean_size": 8.1}}}]}